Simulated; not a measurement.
{"formula": "Ti2CoB2", "space_group": "Cmmm", "property": "plasma frequency and Fermi velocity", "method": {"name": "r²SCAN", "program": "The DFT code and BoltzTraP2 26.3.1", "known_error": "In our tests on 28 metals, its plasma frequencies missed the measured ones by 13% in the median and were mostly too high, most of all in the magnets Fe and FeSn, at 1.7 and 2.6 times the measured."}, "notes": ["BoltzTraP2 interpolated the bands from 1625 irreducible k-points. The sums over the Fermi surface are at 300 K, without spin–orbit coupling. The plasma frequency is Drude's, unscreened. All electrons are taken to have one mean free path λ, which isn't calculated. Correlations that make electrons heavier are left out.", "These are the figures of the magnetic order that is given, and can change much with that order.", "The remaining notes are on the crystal's structure and ground state.", "r²SCAN puts the magnetic metals Cr, Fe and Co too low in energy beside many of their compounds, so one that has been made can seem unstable, most of all where that element is among its competing phases.", "r²SCAN can give a metal moments that are too large, or that the real one lacks, and can choose the wrong order."], "values": {"plasma_frequency_eV": 3.75, "rms_fermi_velocity_1e5_m_per_s": 3.7, "resistivity_times_mean_free_path_1e-16_ohm_m2": 13.9, "lowest_plasma_frequency_eV": 2.71, "highest_plasma_frequency_eV": 4.39, "resistivity_times_mean_free_path_along_best_axis_1e-16_ohm_m2": 10.7, "resistivity_times_mean_free_path_along_worst_axis_1e-16_ohm_m2": 26.4, "spin_polarisation_of_current_percent": 41}, "structure": {"cell": {"a": 3.009, "b": 10.887, "c": 3.195}, "sites": [["Ti", "4i", 0, 0.1355, 0], ["Co", "2c", 0.5, 0, 0.5], ["B", "4j", 0, 0.2926, 0.5]], "relaxed_in": "r²SCAN", "starting_structure": "a calculated one from the Open Quantum Materials Database"}, "ground_state": {"method": "r²SCAN", "program": "dft", "energy_above_hull_meV_per_atom": 25, "magnetic_order": "ferromagnetic"}, "notes_on_the_results": {"notes": ["The plasma frequency is 4.39 eV along a, 3.96 along c and 2.71 along b, with a root mean square of 3.75.", "The resistivity times λ is 10.7 × 10⁻¹⁶ Ω m² along a, 11.8 along c and 26.4 along b, with a harmonic mean of 13.9.", "The mean plasma frequency is 3.15 eV for the majority spin and 2.04 eV for the minority spin, which add in squares. In these sums the two spins have 0.31 and 0.10 states per eV and atom, with root-mean-square velocities of 3.58 and 4.05 × 10⁵ m/s. With one relaxation time, the current's spin polarisation is 41%, in favour of the majority spin."]}, "run_times": {"this_property": ["r²SCAN single point with band energies, 6 runs (5 atoms, 1,728 k-points, spin-polarised): from 8 s (bands at 240 k-points) to 16 s (bands at 320 k-points) on 16 vCPUs, summing to 74 s.", "BoltzTraP2, band interpolation and Boltzmann transport, 3 runs (5 atoms, 8 bands): from 6 s (240 irreducible k-points) to 16 s (1,625 irreducible k-points) on 4 vCPUs (AMD EPYC), summing to 29 s.", "Together these used 22 vCPU-minutes."]}}